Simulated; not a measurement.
{"title": "Cl₂ breaking its Cl–Cl bond, on bare Si₀.₅Ge₀.₅(100), with buckled dimers (p(2×2))", "sort": "an etchant's dissociation", "process": "chemical etching, by neutral molecules or atoms in a vacuum, with no ions, light or solvent", "equation": "the surface + Cl₂(g) → Cl (on 1 Ge) + Cl (on 1 Si)", "notation": "A star marks an atom that is bound to the rest of the solid, a dot a dangling bond, and (g) one molecule or atom in the gas.", "surface": "bare Si₀.₅Ge₀.₅(100), with buckled dimers (p(2×2)).", "molecules": ["Cl₂, chlorine"], "series": [{"series": "A molecule breaks one of its bonds on a bare surface (the surface: bare Si₀.₅Ge₀.₅(100), with buckled dimers (p(2×2)))", "what_changes": "the etchant", "here": "Cl₂"}, {"series": "A molecule breaks one of its bonds on a bare surface (the etchant: Cl₂)", "what_changes": "the surface and its site", "here": "bare Si₀.₅Ge₀.₅(100), with buckled dimers (p(2×2))"}], "method": {"slab": "The slab was cut from the bulk crystal, with 7 atomic layers and an H-capped back. The lowest 2 layers and their H are held. For this record DFT relaxed all but the 32 held atoms of the slab's 72 (Ge₂₈Si₂₈H₁₆), in a periodic cell of 11.07 by 11.07 Å at 90° (1.22 nm²) that is 27.5 Å high. The cell's sides and the held atoms' places were set beforehand, with our DFT code, another plane-wave PAW code.", "dft": "Plane-wave PAW DFT in VASP 6.6.1, with a cutoff of 500 eV, a 2×2 mesh of k-points shifted from Γ by 0.5 and 0.5 of a step, Gaussian smearing of 0.01 eV and a dipole correction. Each gas is one molecule in a box, at the same cutoff. The PAW datasets are VASP's Cl_h, Ge_GW, Ge_d, H_GW and Si, whose projectors are applied in real space on slabs. Of an element's two, the one with the d shell as valence is for its atoms in the bonds that the search named, those that leave, those bound to N, O or F before the step, and a gas's. Structures were converged on r²SCAN+rVV10's own forces, to 0.03 eV/Å unless a doubt says otherwise, by our optimiser, in which a learned potential only chooses the next point. Each energy is then a single point from a fresh start, with its total moment held at a whole number. Where a closed shell on a slab had orbitals that polarise easily, or a narrow gap, a start with opposed moments was tried too, and a triplet if that won, if the gap was narrow or, in r²SCAN+rVV10, if one atom had filled and empty levels close together. A molecule with a small gap was tried at other total moments. Other methods began from r²SCAN+rVV10's moments, and on a slab kept an open shell's total. The lowest state is given, and that search can miss a lower one. The values in HSE06-D3(BJ), rev-vdW-DF2 and RPBE are such single points on r²SCAN+rVV10's structures, and not those methods' own minima or saddles. RPBE has no dispersion term, so can put a state that dispersion binds, as it does a large adsorbed molecule, far too high. Short launches in RPBE start each run, seed its spins, and print the charges of r²SCAN+rVV10's orbitals, which they then hold still. Their energies and forces, of which VASP can warn, aren't used. HSE06's exact exchange is on VASP's coarser grid (PRECFOCK = Fast), which by an estimate puts about 1% of such cases off by 0.02 to 0.05 eV, or over 10% of a small value.", "search": "Paths were searched with the potential PET-MAD (PET-MAD-S 1.6, learned from r²SCAN without spin), with D3(BJ) added. From 16 choices of reacting atoms it relaxed 80 poses with the bonds half made, tried to climb from 16 of them to saddles, and drove the bonds from 10 other starts, and found 10 paths, repeats included. The choices were of these sorts: with only Cl drawn to Ge; with only Cl drawn to Si; with Cl drawn to Si and Cl to Ge; with Cl drawn to Ge and Cl to Si; with Cl drawn to Ge and Cl to Ge. One of the lowest paths was then tried in DFT. A lower path, or another reaction altogether, may exist. Any barrier between the gas and the path's start wasn't searched for in DFT. Beside those counts, a second search from 40 new starts, with another learned potential, offered DFT no further path. The lowest product was also sought by a second search, from new starts.", "zero_point_terms": "They are harmonic, from the vibrations of 6 atoms at and around the reacting bonds, with all the others held. DFT's are from central differences of 0.03 Å, which soften the turning of an X–H, so that a free H₂'s or HF's reads up to about 200i cm⁻¹. "}, "known_errors": ["This sort of step hasn't been checked against measurements. Where 17 saddles from the same search were set against experiments, mostly for small molecules on silicon and metals, r²SCAN+rVV10's energy from the gas was off by 0.38 eV on average (70% of their mean size), and too low in 16. These checks, and any counts of repeated searches, are from calculations in our DFT code, another code. The quickest 26 of 28 steps that were searched afresh in both codes had the same sort of outcome, though in one a search found only a part of the path. Their r²SCAN+rVV10 barriers and other energies differed by a mean 0.018 eV (under 2%), and by at most 0.05 eV but for two reaction energies (0.13 and 0.28 eV), whose searches probably found different products. The other 2 weren't compared.", "In a random 44 steps with a whole barrier, a harder search from another seed moved that by a mean 0.04 eV (3%), and lowered no highest saddle by over 0.05 eV, but in two it found only a barrier 0.3 or 0.5 eV (5 or 48%) higher. Of eight with a partial or stray path, it lowered one by 1.05 eV (75% of those barriers' mean). Of 11 with no barrier, it gave a saddle in one. ", "Energies are electronic ones, extrapolated to no smearing, with no zero-point, thermal or entropy terms and no spin–orbit coupling. They hold for this slab and coverage, and the slab's size wasn't varied for this case."], "doubts": ["The alloy is one random arrangement, with each layer half Ge and every dimer Si–Ge, whereas Ge gathers at a real face."], "reacting_bonds": {"mechanism_searched": "One Cl–Cl bond parts. The halves were drawn towards open atoms of the surface, but are free to end anywhere, or to part further.", "site_and_mechanism": "with only Cl drawn to Ge", "bonds_to_break": ["Cl73–Cl74"], "pairs_that_the_search_drew_together": ["Ge50–Cl73"]}, "outcome": "No barrier was found along this path. DFT followed it downhill to the reacted state. It starts 0.11 eV below the reactants apart, with the gas's nearest atom 3.9 Å from one of the surface's. The lowest product found is 2 Cl (each on 1 Si).", "values": [{"quantity": "barrier from the path's start to its end", "definition": "No saddle was found, in r²SCAN+rVV10. The other methods didn't test that.", "eV": {"r²SCAN+rVV10": 0.0}}, {"quantity": "reaction energy", "definition": "The energy of the path's end less that of the reactants apart. It's negative where the step releases energy. The product is the minimum in which this path ends, and may not be the lowest.", "eV": {"r²SCAN+rVV10": -4.78, "HSE06-D3(BJ)": -4.72, "rev-vdW-DF2": -4.32, "RPBE": -3.86}, "agreement": "The slab's 3 methods with dispersion agree on the sign, and span 0.46 eV, or 10% of r²SCAN+rVV10's value. RPBE, without dispersion, has the same sign as r²SCAN+rVV10.", "zero_point_term_to_add_eV": {"r²SCAN+rVV10": 0.04}}, {"quantity": "reaction energy to the lowest product found", "definition": "The same equation's energy, to the product with one unpaired electron on each of the dangling bonds of Ge50 and Ge52, which was built by rule and relaxed by DFT. This case's series take this value.", "eV": {"r²SCAN+rVV10": -5.2, "HSE06-D3(BJ)": -5.07, "rev-vdW-DF2": -4.42, "RPBE": -4.02}, "agreement": "The slab's 3 methods with dispersion agree on the sign, and span 0.78 eV, or 15% of r²SCAN+rVV10's value. RPBE, without dispersion, has the same sign as r²SCAN+rVV10."}], "states": {"about": "All of these are r²SCAN+rVV10's, unless a key names another method. An atom's number is its place in the cell, and a bonded neighbour is any atom within about 1.3 times the sum of the covalent radii, which at a saddle can be a mere contact. Energies count from the surface before the step, with any arriving gas far away. A slab's gap and edges are those of the whole thin slab at its k-points, surface states and underside included, so they aren't the material's own. Those points omit Γ, so they can overstate even the slab's gap, and serve only to compare states. Where a molecule has no bound empty level, its LUMO is a state of its box. The dipole is the whole cell's, and is positive where its positive end is on top. Bader's charges are left out where their basins were doubtful, and on a slab with covalent bonds between like atoms, where their signs can mislead. Hirshfeld's are on another scale, and are usually several times smaller. ", "in_order": [{"state": "the surface before the step", "is": "a minimum", "bonded_neighbours_Å": {"Ge50": "Si53 2.45, Si47 2.47, Si42 2.50"}, "hirshfeld_charges_e": {"Ge50": -0.06}, "gap_eV": {"r²SCAN+rVV10": 0.57, "HSE06-D3(BJ)": 0.92}, "band_edges_from_the_vacuum_eV": {"r²SCAN+rVV10": {"highest_filled": -5.29, "lowest_empty": -4.72}, "HSE06-D3(BJ)": {"highest_filled": -5.43, "lowest_empty": -4.51}}, "dipole_e_Å": -0.2}, {"state": "the arriving gas", "is": "a molecule of Cl₂", "lengths_Å": {"Cl73–Cl74": 1.99}, "bonded_neighbours_Å": {"Cl73": "Cl74 1.99", "Cl74": "Cl73 1.99"}, "hirshfeld_charges_e": {"Cl73": 0.0, "Cl74": 0.0}, "homo_lumo_gap_eV": {"r²SCAN+rVV10": 3.5, "HSE06-D3(BJ)": 4.8}}, {"state": "the path's start", "is": "no minimum, but the point from which DFT's free relaxation began, as the potential's search placed it", "energy_eV": -0.11, "lengths_Å": {"Cl73–Cl74": 1.99, "Ge50–Cl73": 4.05}}, {"state": "the path's end", "is": "a minimum", "energy_eV": -4.78, "lengths_Å": {"Cl73–Cl74": 4.22, "Ge50–Cl73": 2.18}, "bonded_neighbours_Å": {"Ge50": "Cl73 2.18, Si47 2.40, Si42 2.42, Si53 2.44", "Cl73": "Ge50 2.18", "Cl74": "Si55 2.09"}, "hirshfeld_charges_e": {"Ge50": 0.1, "Cl73": -0.16, "Cl74": -0.12}, "gap_eV": {"r²SCAN+rVV10": 0.7, "HSE06-D3(BJ)": 1.02}, "dipole_e_Å": -0.5, "other_bonds_since_the_reactants": "Si55–Cl74 formed"}]}, "structures": {"about": "Positions in Å of the reacting groups and the atoms that hold them, with the vacuum along +z. The minima and saddles are r²SCAN+rVV10's. The slab is periodic in its plane, so two bonded atoms may be printed a cell apart.", "the path's start": "Si42 7.02 6.88 13.86; Si47 9.64 9.50 14.01; Ge50 8.66 7.80 15.50; Si53 10.40 6.29 14.67; Si55 11.71 10.36 14.63; Cl73 8.85 8.20 19.53; Cl74 9.47 9.89 18.68", "the path's end": "Si42 6.92 6.85 13.79; Si47 9.78 9.69 13.93; Ge50 8.79 7.79 15.00; Si53 10.57 6.17 14.63; Si55 11.62 10.60 15.09; Cl73 8.33 8.01 17.12; Cl74 10.95 11.32 16.93"}, "run_times": ["search for the step's paths with the learned potential PET-MAD and D3(BJ) (74 atoms): 629 s on 16 vCPUs (AMD EPYC).", "starts for a second search with the learned potential PET-MAD and D3(BJ) (74 atoms): 199 s on 8 vCPUs (AMD EPYC).", "searches for saddles and their ends with a learned potential, and not DFT (74 atoms): 14 s on one shared H100.", "r²SCAN+rVV10 relaxation in VASP, with the learned potential PET-MAD choosing the steps, 7 runs (72 to 76 atoms): 371 to 2,573 s each on 32 vCPUs (AMD EPYC, Intel Xeon).", "r²SCAN+rVV10 single point in VASP, after a rough start in RPBE, 8 runs (72 to 74 atoms): 1,092 to 2,245 s each on 32 vCPUs (AMD EPYC, Intel Xeon).", "r²SCAN+rVV10 relaxation of a molecule in VASP, with the learned potential PET-MAD choosing the steps (2 atoms): 92 s on 8 vCPUs (AMD EPYC).", "r²SCAN+rVV10 single point of a molecule in VASP, after a rough start in RPBE (2 atoms): 130 s on 8 vCPUs (AMD EPYC).", "r²SCAN+rVV10 search for saddles and their ends in VASP, with the learned potential PET-MAD choosing the steps (74 atoms): 3,446 s on 32 vCPUs (AMD EPYC).", "search for the lowest product with the learned potential PET-MAD and D3(BJ) (74 atoms): 103 s on 16 vCPUs (Intel Xeon).", "first guesses at the step's saddles with the learned potential PET-MAD and D3(BJ) (74 atoms): 138 s on 16 vCPUs (Intel Xeon).", "relaxations with a learned potential, and not DFT (74 atoms): 29 s on one shared H100.", "checks of the proposed structures with the learned potential PET-MAD and D3(BJ) (74 atoms): 18 s on 8 vCPUs (AMD EPYC).", "rev-vdW-DF2 single point in VASP, after a rough start in RPBE (74 atoms): 361 s on 32 vCPUs (AMD EPYC).", "RPBE single point in VASP, after a rough start in RPBE (74 atoms): 316 s on 32 vCPUs (AMD EPYC).", "HSE06-D3(BJ) single point in VASP, after a rough start in RPBE, 3 runs (72 to 74 atoms): 1,665 to 2,796 s each on 32 vCPUs (AMD EPYC, Intel Xeon).", "rev-vdW-DF2 single point of a molecule in VASP, after a rough start in RPBE (2 atoms): 137 s on 8 vCPUs (AMD EPYC).", "RPBE single point of a molecule in VASP, after a rough start in RPBE (2 atoms): 50 s on 8 vCPUs (AMD EPYC).", "HSE06-D3(BJ) single point of a molecule in VASP, after a rough start in RPBE (2 atoms): 31 s on 8 vCPUs (AMD EPYC).", "rev-vdW-DF2 single point in VASP, after a rough start in RPBE, 2 runs (72 to 74 atoms): 745 to 1,426 s each on 16 vCPUs (AMD EPYC).", "RPBE single point in VASP, after a rough start in RPBE, 2 runs (72 to 74 atoms): 462 to 479 s each on 16 vCPUs (AMD EPYC).", "r²SCAN+rVV10 force constants by finite differences in VASP, 2 runs (72 to 74 atoms): 2,915 to 3,379 s each on 32 vCPUs (AMD EPYC).", "r²SCAN+rVV10 force constants by finite differences in VASP (2 atoms): 271 s on 8 vCPUs (AMD EPYC)."]}